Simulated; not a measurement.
{"formula": "Y(NH3)(BH4)3", "space_group": "Cmc2_1", "property": "Seebeck coefficient against doping and temperature", "of": {"carriers": "holes"}, "method": {"name": "Boltzmann equation at a constant relaxation time, on r²SCAN's bands with spin–orbit coupling and without rVV10", "program": "The DFT code and BoltzTraP2 26.3.1", "known_error": "In our only tests with gaps over 1 eV in r²SCAN, on three oxides and TiCoSb, whose gaps reach 2.2 eV, it fell short of all 14 measured coefficients, typically by a third. Our checks add no k-points between the lines that a note describes, so a value can occasionally be off by several times what they show, above all where many bands cross near an edge, as in a supercell."}, "notes": ["Each mass is that of one parabolic band with as many holes and the same conductivity or Seebeck coefficient.", "The values without an axis are for grains of all orientations side by side.", "While one sign of carrier conducts, the coefficient depends on how the relaxation time changes with energy, and not on its length. The second set of values has scattering in proportion to the density of states, which in doped crystals missed measurements by more, nearly always falling short, and sometimes had the wrong sign.", "Doping only moves the Fermi level in the static crystal's bands, which is crude at 10²¹ per cm³. Phonon drag and polarons are left out, and whether the crystal can be so doped or so heated isn't calculated.", "The remaining notes are on the crystal's structure and ground state.", "The gap in r²SCAN+rVV10 is typically 20 to 30% too narrow, by our tests."], "caution": "Some of these results are doubtful; see the notes after them.", "values": {"net_doping_per_cm3": [1e+18, 1e+19, 1e+20, 1e+21], "seebeck_coefficient_microvolt_per_K": {"300 K": [664, 466, 271, 109], "600 K": [763, 565, 368, 182], "900 K": [814, 615, 417, 224]}, "seebeck_coefficient_with_scattering_by_density_of_states_microvolt_per_K": {"300 K": [602, 404, 212, 46], "600 K": [694, 496, 299, 114], "900 K": [752, 554, 356, 165]}, "seebeck_coefficient_by_axis_microvolt_per_K": {"a": {"300 K": [662, 464, 270, 110], "600 K": [762, 563, 366, 181], "900 K": [810, 612, 414, 220]}, "b": {"300 K": [651, 453, 257, 90], "600 K": [747, 548, 352, 168], "900 K": [805, 607, 409, 218]}, "c": {"300 K": [733, 535, 340, 160], "600 K": [808, 609, 411, null], "900 K": [null, null, null, null]}}, "conductivity_over_relaxation_time_1e18_per_ohm_m_s": {"300 K": [0.013, 0.13, 1.2, 10], "600 K": [0.0089, 0.089, 0.88, 7.7], "900 K": [0.0066, 0.066, 0.66, 6.0]}, "conductivity_over_relaxation_time_by_axis_1e18_per_ohm_m_s": {"a": {"300 K": [0.012, 0.12, 1.1, 9.2], "600 K": [0.0081, 0.081, 0.8, 7.0], "900 K": [0.006, 0.06, 0.59, 5.4]}, "b": {"300 K": [0.022, 0.22, 2.1, 15], "600 K": [0.014, 0.14, 1.3, 11], "900 K": [0.0095, 0.095, 0.94, 8.4]}, "c": {"300 K": [0.0044, 0.044, 0.46, 5.8], "600 K": [0.0051, 0.051, 0.51, null], "900 K": [null, null, null, null]}}, "fermi_level_below_the_valence_band_top_eV": {"300 K": [-0.13, -0.07, -0.01, 0.08], "600 K": [-0.34, -0.22, -0.1, 0.04], "900 K": [-0.57, -0.39, -0.21, -0.02]}, "conductivity_mass_in_electron_masses": {"300 K": [2.2, 2.2, 2.3, 2.8], "600 K": [3.2, 3.2, 3.2, 3.6], "900 K": [4.3, 4.3, 4.3, 4.7]}, "seebeck_mass_in_electron_masses": {"300 K": [3.7, 3.7, 3.8, 4.0], "600 K": [4.0, 4.0, 4.0, 4.1], "900 K": [4.0, 4.0, 4.0, 3.9]}, "highest_power_factor_over_relaxation_time_1e10_W_per_m_K2_s": {"300 K": 13, "600 K": 26, "900 K": 30}, "doping_at_that_power_factor_per_cm3": {"300 K": 5e+20, "600 K": 1e+21, "900 K": 1e+21}, "seebeck_coefficient_at_that_power_factor_microvolt_per_K": {"300 K": 147, "600 K": 182, "900 K": 224}, "gap_of_these_bands_eV": 5.11}, "structure": {"cell": {"a": 7.768, "b": 7.661, "c": 11.564}, "sites": [["N", "4a", 0, 0.2343, -0.0099], ["H", "4a", 0, 0.0854, 0.3421], ["H", "4a", 0, 0.1031, 0.9744], ["H", "4a", 0, 0.1653, 0.5079], ["H", "8b", 0.1052, 0.283, 0.9486], ["H", "8b", 0.1272, 0.2993, 0.3842], ["H", "8b", 0.1276, 0.0266, 0.1714], ["H", "8b", 0.1488, 0.4858, 0.5927], ["H", "8b", 0.1642, 0.4769, 0.7688], ["H", "8b", 0.2065, 0.2673, 0.674], ["Y", "4a", 0, 0.2939, 0.1988], ["B", "4a", 0, 0.21, 0.4087], ["B", "8b", 0.2231, 0.4259, 0.6766]], "relaxed_in": "r²SCAN+rVV10", "starting_structure": "a calculated one from the Materials Project"}, "ground_state": {"method": "r²SCAN+rVV10", "program": "dft", "energy_above_hull_meV_per_atom": 8, "magnetic_order": "none"}, "notes_on_the_results": {"notes": ["The bands have a gap of 5.11 eV, against a gap of 5.11 eV without spin–orbit coupling.", "Within 0.3 eV of their top, the valence bands have maxima at the zone-boundary point k = (1, 0, 0) (one valley), at the zone-boundary point k = (1, 0, 0.5) (one valley, 0.02 eV lower), at the zone-boundary point k = (1, 0, 0) (one valley, 0.06 eV lower), at a point near k = (0.01, 0.87, 0) (2 valleys, 0.14 eV lower) and further off at other points. Here k is in the reciprocal axes of the conventional cell. Valleys with a barrier of under 15 meV between them count as one. Where two bands cross, the interpolation can make the crossing look like a valley.", "The sums count the calculated bands' states within 1.2 eV of the band edges, with BoltzTraP2's limit on the Fermi function's argument (fd._FD_XMAX) set to 60. For the second set, our script finds the mean squared velocity at each energy in bins of 0.005 meV, on up to eight randomly shifted k-meshes.", "BoltzTraP2 interpolated the bands from 286 k-points that symmetry leaves distinct, and misses further points near the edges by about 1 meV. The crystal's lattice planes lie up to 11.6 Å apart, so each k-point near a band edge was put on a line of 12 across the zone, at right angles to those planes. As a check, the sums were repeated with lines of half as many, and with a Fourier series that is smoother from one line to the next, each time with other random shifts. That changes the given tables of Seebeck coefficients and conductivities by 5% or less, with a coefficient's size taken as at least 86 μV/K and at most 500. Any that it changes by over 5%, or doesn't give, is null, as is an axis's coefficient wherever its conductivity is. So is any mass or power factor that rests on one, or itself changes by over 10%, or whose best doping isn't settled.", "The highest power factor is sought among the dopings of 10¹⁷ to 10²¹ per cm³ that give the coefficient the carriers' own sign, and leave the Fermi level within 0.5 eV of the gap. At 600 and 900 K it is still rising at one of those limits."]}, "run_times": {"this_property": ["r²SCAN single point (40 atoms, 36 k-points): 17 s on 4 vCPUs (AMD EPYC).", "r²SCAN single point (40 atoms, 144 k-points): 11 s on 16 vCPUs (AMD EPYC).", "r²SCAN single point with band energies, 2 runs (40 atoms, 36 k-points): 9 s (bands at 18 k-points) and 11 s (bands at 38 k-points) on 16 vCPUs (AMD EPYC).", "r²SCAN single point with band energies (40 atoms, 36 k-points, bands at 7 k-points): 17 s on 4 vCPUs (AMD EPYC).", "r²SCAN+SOC single point with band energies, 3 runs (40 atoms, 36 k-points): from 10 s (bands at 17 k-points) to 81 s (bands at 106 k-points) on 16 vCPUs, summing to 2.1 min.", "r²SCAN+SOC single point with band energies (40 atoms, 36 k-points, bands at 177 k-points): 3.4 min on 16 vCPUs (Intel Xeon).", "BoltzTraP2, band interpolation and Boltzmann transport, 3 runs (40 atoms, 36 bands): from 59 s to 68 s (both of those: 286 irreducible k-points) on 4 vCPUs (AMD EPYC), summing to 3.2 min.", "BoltzTraP2, band interpolation and search for valleys (40 atoms, 36 bands, 115 irreducible k-points): 2 s on 4 vCPUs (Intel Xeon).", "Together these used 1.9 vCPU-hours."]}}